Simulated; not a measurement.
{"material": "PdBi", "structure_type": "space group P6_3/mmc", "space_group": "P6_3/mmc (194)", "method": "Plane-wave PAW DFT, on a perfect, fully ordered crystal. r²SCAN, PBEsol and RPBE each relaxed it at 0 K within its space group, and searched its primitive cell for a lower electronic or magnetic state. Each keeps its own lattice. The main method is r²SCAN, whose lattice and moments any further method takes, with no such search. Spin–orbit coupling is left out unless it's named. Each film or square line is a flawless single crystal at 295 K, with the bulk's bands, and with walls that are assumed to scatter every electron diffusely. Grain boundaries, liners, surface states and confinement are left out, so the narrowest widths only show that model's limit. It's solved in the relaxation-time approximation, in which each state takes the transport time of the nearest patch of the Fermi surface in the bulk's full Boltzmann solution for scattering by phonons. A mean is over 192 evenly spread orientations, as for long grains in series.", "lab_check": "This model passed its lab check on elemental metals' films. With diffuse faces the main method differed from 16 measured rises in resistivity of thin single-crystal films, of 6 elemental metals and nearly all from one laboratory, by 39% on average (12 too low), where our limit for passing is 50%, and gave about half of the one magnet's. It differed from 12 less certain values by a factor of 1.5 on average. An earlier study of this model missed a stricter limit on more films. Lines are unchecked. No compound has a firm check.", "conventional_cell_by_method": {"r²SCAN": {"a_A": 4.2661, "c_A": 5.7438}, "PBEsol": {"a_A": 4.2599, "c_A": 5.6262}, "RPBE": {"a_A": 4.3555, "c_A": 5.8257}}, "primitive_cell_in_r²SCAN": {"vectors_A": [[4.2661, 0.0, 0.0], [-2.1331, 3.6946, 0.0], [0.0, 0.0, 5.7438]], "fractional_sites": [["Pd", 0.0, 0.0, 0.0], ["Pd", 0.0, 0.0, 0.5], ["Bi", 0.3333, 0.6667, 0.25], ["Bi", 0.6667, 0.3333, 0.75]]}, "largest_difference_from_a_fuller_solution_on_the_Cartesian_axes_at_5_to_20_nm_percent": {"r²SCAN": 4.4, "PBEsol": 3.8, "RPBE": 4.5, "r²SCAN with spin–orbit coupling": 4.0}, "widths_nm": [2, 3, 4, 5, 7, 10, 15, 20, 30, 50], "mean_resistivity_uohm_cm": {"r²SCAN": {"bulk": 11.3, "film": [34.5, 27.5, 23.7, 21.4, 18.6, 16.4, 14.6, 13.7, 12.8, 12.2], "line": [63.1, 46.0, 37.3, 32.1, 26.1, 21.5, 17.9, 16.2, 14.4, 13.1]}, "PBEsol": {"bulk": 11.2, "film": [33.3, 26.7, 23.1, 20.9, 18.2, 16.1, 14.4, 13.6, 12.7, 12.1], "line": [60.2, 44.1, 35.9, 31.0, 25.3, 21.0, 17.6, 15.9, 14.2, 12.9]}, "RPBE": {"bulk": 13.5, "film": [37.8, 30.4, 26.4, 24.0, 21.0, 18.7, 16.9, 16.0, 15.1, 14.4], "line": [66.5, 49.0, 40.2, 34.8, 28.6, 23.9, 20.3, 18.5, 16.7, 15.4]}, "r²SCAN with spin–orbit coupling": {"bulk": 14.5, "film": [42.7, 34.2, 29.6, 26.8, 23.4, 20.7, 18.5, 17.5, 16.4, 15.6], "line": [76.8, 56.3, 45.9, 39.6, 32.4, 26.9, 22.5, 20.4, 18.3, 16.7]}}, "least_and_most_of_the_orientations_tried_in_r²SCAN_uohm_cm": {"film": {"5 nm": [17.5, 28.9], "10 nm": [14.5, 20.7], "20 nm": [12.6, 16.4]}, "line": {"5 nm": [26.4, 43.1], "10 nm": [19.2, 27.8], "20 nm": [15.1, 19.8]}}, "by_top_face_in_r²SCAN_uohm_cm": {"(0001), with the current along [11-20]": {"film": {"5 nm": 22.3, "10 nm": 16.6, "20 nm": 13.4}, "line": {"5 nm": 31.5, "10 nm": 20.7, "20 nm": 15.4}}, "(0001), with the current at right angles to [11-20]": {"film": {"5 nm": 22.3, "10 nm": 16.6, "20 nm": 13.4}, "line": {"5 nm": 31.8, "10 nm": 21.1, "20 nm": 15.6}}, "(10-10), with the current along [-12-10]": {"film": {"5 nm": 17.8, "10 nm": 14.5, "20 nm": 12.6}, "line": {"5 nm": 31.5, "10 nm": 20.7, "20 nm": 15.4}}, "(10-10), with the current at right angles to [-12-10]": {"film": {"5 nm": 24.9, "10 nm": 19.4, "20 nm": 16.0}, "line": {"5 nm": 43.1, "10 nm": 27.8, "20 nm": 19.8}}, "(11-20), with the current along [0001]": {"film": {"5 nm": 28.9, "10 nm": 20.7, "20 nm": 16.4}, "line": {"5 nm": 43.1, "10 nm": 27.8, "20 nm": 19.8}}, "(11-20), with the current at right angles to [0001]": {"film": {"5 nm": 21.7, "10 nm": 16.0, "20 nm": 13.1}, "line": {"5 nm": 31.8, "10 nm": 21.1, "20 nm": 15.6}}, "(10-11), with the current along [-12-10]": {"film": {"5 nm": 20.9, "10 nm": 15.6, "20 nm": 13.0}, "line": {"5 nm": 31.9, "10 nm": 21.0, "20 nm": 15.5}}, "(10-11), with the current at right angles to [-12-10]": {"film": {"5 nm": 22.4, "10 nm": 17.1, "20 nm": 14.4}, "line": {"5 nm": 36.7, "10 nm": 23.9, "20 nm": 17.6}}}, "mean_resistivity_of_a_10_nm_line": {"range_across_methods_as_percent_of_their_mean": 25.0, "over_copper's_in_the_same_functional": {"r²SCAN": 2.65, "PBEsol": 2.61, "RPBE": 2.75, "r²SCAN with spin–orbit coupling": 3.31}}, "mean_resistivity_of_a_5_nm_line": {"range_across_methods_as_percent_of_their_mean": 25.0, "over_copper's_in_the_same_functional": {"r²SCAN": 2.21, "PBEsol": 2.16, "RPBE": 2.25, "r²SCAN with spin–orbit coupling": 2.73}}, "run_times": ["r²SCAN relaxation of the crystal, with a search for lower electronic states, in the DFT code (4 atoms): 26 s on 32 vCPUs (AMD EPYC).", "PBEsol relaxation of the crystal, with a search for lower electronic states, in the DFT code (4 atoms): 49 s on 32 vCPUs (Intel Xeon).", "RPBE relaxation of the crystal, with a search for lower electronic states, in the DFT code (4 atoms): 94 s on 32 vCPUs (Intel Xeon).", "r²SCAN phonons and phonon-limited resistivity, in the DFT code (4 atoms): 65 s on one H100.", "PBEsol phonons and phonon-limited resistivity, in the DFT code (4 atoms): 554 s on 32 vCPUs (AMD EPYC 9755).", "RPBE phonons and phonon-limited resistivity, in the DFT code (4 atoms): 58 s on one H100.", "r²SCAN with spin–orbit coupling phonons and phonon-limited resistivity, in the DFT code (4 atoms): 128 s on one H100."]}